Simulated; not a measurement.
{"formula": "HfNi2B2", "space_group": "I4/mmm", "property": "plasma frequency and Fermi velocity", "method": {"name": "r²SCAN", "program": "The DFT code and BoltzTraP2 26.3.1", "known_error": "In our tests on 28 metals, its plasma frequencies missed the measured ones by 13% in the median and were mostly too high, most of all in the magnets Fe and FeSn, at 1.7 and 2.6 times the measured."}, "notes": ["BoltzTraP2 interpolated the bands from 338 irreducible k-points. The sums over the Fermi surface are at 300 K, without spin–orbit coupling. The plasma frequency is Drude's, unscreened. All electrons are taken to have one mean free path λ, which isn't calculated. Correlations that make electrons heavier are left out."], "structure": {"cell": {"a": 3.406, "c": 8.703}, "sites": [["Hf", "2a", 0, 0, 0], ["Ni", "4d", 0, 0.5, 0.25], ["B", "4e", 0, 0, 0.3986]], "relaxed_in": "r²SCAN", "starting_structure": "a calculated one from the Alexandria database"}, "values": {"plasma_frequency_eV": 4.88, "rms_fermi_velocity_1e5_m_per_s": 4.31, "resistivity_times_mean_free_path_1e-16_ohm_m2": 10.3, "lowest_plasma_frequency_eV": 3.81, "highest_plasma_frequency_eV": 6.52, "resistivity_times_mean_free_path_along_best_axis_1e-16_ohm_m2": 6.58, "resistivity_times_mean_free_path_along_worst_axis_1e-16_ohm_m2": 14.5}, "ground_state": {"method": "r²SCAN", "program": "dft", "energy_above_hull_meV_per_atom": 32, "magnetic_order": "none"}, "notes_on_the_results": {"notes": ["The plasma frequency is 3.81 eV in the ab plane and 6.52 along c, with a root mean square of 4.88. On their own k-mesh, these sums have 0.50 states per eV and atom at the Fermi level.", "The resistivity times λ is 14.5 × 10⁻¹⁶ Ω m² in the ab plane and 6.58 along c, with a harmonic mean of 10.3."]}, "run_times": {"this_property": ["r²SCAN single point with band energies, 3 runs (5 atoms, 864 k-points): from 7 s (bands at 153 k-points) to 11 s (bands at 320 k-points) on 4 vCPUs (AMD EPYC), summing to 27 s.", "BoltzTraP2, band interpolation and Boltzmann transport, 2 runs (5 atoms, 5 bands): 7 s (153 irreducible k-points) and 8 s (338 irreducible k-points) on 4 vCPUs (AMD EPYC).", "Together these used 2.8 vCPU-minutes."]}}